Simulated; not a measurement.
{"formula": "Fe5Sn", "space_group": "P-3m1", "property": "orbital make-up of the electronic states", "method": {"name": "r²SCAN, with Löwdin's projections of the states", "program": "our DFT code", "known_error": "In our tests on 61 crystals, our DFT code and VASP agreed within 0.05 eV on a centre and 1 point on a share nine times in ten, but another choice of orbitals often changes a share by 10 to 60% of itself, and typically moves a centre by 0.1 eV, or by 0.3 for an early metal's d and 0.7 for a metal's p."}, "notes": ["Our DFT code projects the states on free atoms' orbitals, made orthogonal by Löwdin's method, and our own script averages over energy, so counts and shares are approximate.", "A shell's centre is the mean energy of the middle 80% of its filled states, over all its element's atoms, and its marks are the means around their 10% and 90% points. Its count includes its share of the bonds, so a formally empty shell has one too.", "Energies are from the Fermi level, and states are counted down to −12 eV, or −17 for Sn 5s and Sn 5p. A shell may have gaps between its marks, so its centre is a mean and needn't be a level. Weight in a distant band can pull a mark far out, and the centre too.", "Densities of states are of both spins, and are converged to about 5%, except beside narrow peaks and in dips. Those at the Fermi level are averaged over about 0.1 eV, so beside a steep edge they take in its tail.", "The rest of the states lies in shells that aren't named, such as most elements' outer s, or in no orbital, as between the atoms. Most metals' empty p shells aren't projected on, so their neighbours' counts and shares take in part of that weight.", "These states are calculated without spin–orbit coupling, which would split Sn 5p.", "The remaining notes are on the crystal's structure and ground state.", "r²SCAN puts the magnetic metals Cr, Fe and Co too low in energy beside many of their compounds, so one that has been made can seem unstable, most of all where that element is among its competing phases. r²SCAN puts grey tin, the reference for Sn, about 0.1 eV per atom too far below white tin, the metal (against the real difference in Mehl et al., arXiv:2010.07168). So a metal's formation energy can be about 0.1 eV too high for each Sn atom, as our fit to measured intermetallics also finds, with a wide scatter. That changes its energy above the hull only where elemental Sn is a competing phase.", "r²SCAN can give a metal moments that are too large, or that the real one lacks, and can choose the wrong order."], "values": {"filled_shells": {"Fe 3d": {"electrons_per_atom": 6.8, "centre_eV": -2.61, "lower_mark_eV": -4.6, "upper_mark_eV": -0.9}, "Sn 5s": {"electrons_per_atom": 1.4, "centre_eV": -8.86, "lower_mark_eV": -10.5, "upper_mark_eV": -3.7}, "Sn 5p": {"electrons_per_atom": 3.4, "centre_eV": -4.3, "lower_mark_eV": -6.6, "upper_mark_eV": -1.4}}, "states_at_the_fermi_level_per_eV_per_atom": 0.56, "mean_states_per_eV_per_atom_in_ranges_from_the_fermi_level": {"−1.5 to 0 eV": 1.0, "−0.3 to 0 eV": 0.44, "0 to 0.3 eV": 0.55, "0 to 1.5 eV": 0.57}, "shares_at_the_fermi_level_percent": {"Fe 3d": 79, "Sn 5p": 9, "Sn 5s": 1, "the rest": 11}, "states_at_the_fermi_level_per_eV_per_atom_of_its_element": {"Fe 3d": 0.53, "Sn 5s": 0.038, "Sn 5p": 0.29}}, "structure": {"cell": {"a": 4.176, "c": 5.222}, "sites": [["Fe", "1a", 0, 0, 0], ["Fe", "2d", "1/3", "2/3", 0.1717], ["Fe", "2d", "1/3", "2/3", 0.7068], ["Sn", "1b", 0, 0, 0.5]], "relaxed_in": "r²SCAN", "starting_structure": "a calculated one from the Alexandria database"}, "ground_state": {"method": "r²SCAN", "program": "our DFT code", "energy_above_hull_meV_per_atom": 49, "magnetic_order": "ferromagnetic"}, "notes_on_the_results": {"notes": ["Within 1.5 eV of the Fermi level the density of states, per eV and atom and averaged over about 0.1 eV, is highest (1.76) at the lower end of that range. Within 1.5 eV of the Fermi level it is lowest (0.28) at −0.30 eV."]}, "run_times": {"this_property": ["Our DFT code, r²SCAN single point with density of states (6 atoms, 700 k-points, 4,212-point k-mesh for the density of states, spin-polarised): 27 s on 16 vCPUs (AMD EPYC)."]}}